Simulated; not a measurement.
{"formula": "Ba2Pd4AuGa3", "space_group": "P-4m2", "property": "orbital make-up of the electronic states", "method": {"name": "r²SCAN, with Löwdin's projections of the states", "program": "our DFT code", "known_error": "In our tests on 61 crystals, our DFT code and VASP agreed within 0.05 eV on a centre and 1 point on a share nine times in ten, but another choice of orbitals often changes a share by 10 to 60% of itself, and typically moves a centre by 0.1 eV, or by 0.3 for an early metal's d and 0.7 for a metal's p."}, "notes": ["Our DFT code projects the states on free atoms' orbitals, made orthogonal by Löwdin's method, and our own script averages over energy, so counts and shares are approximate.", "A shell's centre is the mean energy of the middle 80% of its filled states, over all its element's atoms, and its marks are the means around their 10% and 90% points. Its count includes its share of the bonds, so a formally empty shell has one too.", "Energies are from the Fermi level, and states are counted down to −12 eV, or −17 for Ba 5p, Ga 4s and Ga 4p. A shell may have gaps between its marks, so its centre is a mean and needn't be a level. Weight in a distant band can pull a mark far out, and the centre too.", "Densities of states are of both spins, and are converged to about 5%, except beside narrow peaks and in dips. Those at the Fermi level are averaged over about 0.1 eV, so beside a steep edge they take in its tail.", "The rest of the states lies in shells that aren't named, such as most elements' outer s, or in no orbital, as between the atoms. Most metals' empty p shells aren't projected on, so their neighbours' counts and shares take in part of that weight.", "The empty d shell of Ba is projected on for the shares, and not for the counts.", "The d shell of Ba is wide enough to take in part of the neighbours' states, so its weight at the Fermi level can be too high.", "These states are calculated without spin–orbit coupling, which would split Au 5d and Ba 5p."], "values": {"filled_shells": {"Ba 5p": {"electrons_per_atom": 5.9, "centre_eV": -13.4, "lower_mark_eV": -13.5, "upper_mark_eV": -12.3}, "Pd 4d": {"electrons_per_atom": 9.4, "centre_eV": -3.02, "lower_mark_eV": -4.5, "upper_mark_eV": -1.8}, "Au 5d": {"electrons_per_atom": 9.7, "centre_eV": -4.33, "lower_mark_eV": -5.0, "upper_mark_eV": -2.1}, "Ga 4s": {"electrons_per_atom": 1.4, "centre_eV": -6.26, "lower_mark_eV": -7.6, "upper_mark_eV": -1.5}, "Ga 4p": {"electrons_per_atom": 2.2, "centre_eV": -2.64, "lower_mark_eV": -6.1, "upper_mark_eV": -0.3}}, "states_at_the_fermi_level_per_eV_per_atom": 0.45, "mean_states_per_eV_per_atom_in_ranges_from_the_fermi_level": {"−1.5 to 0 eV": 0.44, "−0.3 to 0 eV": 0.45, "0 to 0.3 eV": 0.47, "0 to 1.5 eV": 0.49}, "shares_at_the_fermi_level_percent": {"Ga 4p": 44, "Ba 5d": 19, "Pd 4d": 18, "Ga 4s": 4, "Au 5d": 2, "the rest": 13}, "states_at_the_fermi_level_per_eV_per_atom_of_its_element": {"Ba 5d": 0.43, "Pd 4d": 0.2, "Au 5d": 0.083, "Ga 4s": 0.066, "Ga 4p": 0.65}}, "structure": {"cell": {"a": 4.542, "c": 10.446}, "sites": [["Ba", "2g", 0, 0.5, 0.2501], ["Pd", "1a", 0, 0, 0], ["Pd", "1b", 0.5, 0.5, 0], ["Pd", "2g", 0, 0.5, 0.6432], ["Au", "1c", 0.5, 0.5, 0.5], ["Ga", "1d", 0, 0, 0.5], ["Ga", "2g", 0, 0.5, 0.8887]], "relaxed_in": "r²SCAN", "starting_structure": "a calculated one from the Alexandria database"}, "ground_state": {"method": "r²SCAN", "program": "our DFT code", "energy_above_hull_meV_per_atom": 112, "magnetic_order": "none"}, "notes_on_the_results": {"notes": ["Within 1.5 eV of the Fermi level the density of states, per eV and atom and averaged over about 0.1 eV, is highest (0.60) at −1.35 eV. Within 1.5 eV of the Fermi level it is lowest (0.33) at −1.15 eV."]}, "run_times": {"this_property": ["Our DFT code, r²SCAN single point with density of states, 2 runs (10 atoms, 256 k-points, 1,575-point k-mesh for the density of states): 53 to 62 s each on 16 vCPUs (Intel Xeon).", "Of these, the runs added for the analysis of the shells (methods run: r²SCAN) used 17 vCPU-minutes.", "Of these, the runs added for the analysis of the Fermi level (methods run: r²SCAN) used 14 vCPU-minutes.", "A calculation may also rest on runs that weren't added for it."]}}